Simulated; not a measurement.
{"formula": "InI2Br", "space_group": "P-1", "property": "spin–orbit splittings at the band edges", "method": {"name": "r²SCAN with spin–orbit coupling", "program": "dft", "known_error": "In our tests on 11 semiconductors with no atom heavier than tellurium, r²SCAN's split-off energies were typically 5% under the measured ones (in Carrier and Wei, arXiv:cond-mat/0403409), while its gaps are usually too narrow, and its spin splittings have had only one test against measurement (Sakano et al., arXiv:1205.3005)."}, "notes": ["The bands, and so the gap, were made self-consistent with spin–orbit coupling, with no atom moved.", "The crystal has an inversion, which with time reversal keeps every level twofold, so no band's spins are split.", "Coordinates of k are in the reciprocal axes of the conventional cell.", "The remaining notes are on the crystal's structure and ground state.", "The gap of a halide in r²SCAN+rVV10 is typically 25 to 35% too narrow, by our tests.", "With spin–orbit coupling a gap in r²SCAN+rVV10 is usually too narrow, so it needn't be nearer the real one than the gap without."], "values": {"r²SCAN_gap_without_the_coupling_eV": 2.16, "r²SCAN_gap_with_the_coupling_eV": 1.96, "valence_top_at": "Γ", "conduction_bottom_at": "near k = (0.46, 0.58, 0.38)", "valence_spin_splitting_meV": 0, "valence_spin_splitting_coefficient_α_eV_Å": 0, "conduction_spin_splitting_meV": 0, "conduction_spin_splitting_coefficient_α_eV_Å": 0}, "structure": {"cell": {"a": 7.014, "b": 7.071, "c": 7.737, "alpha": 64.21, "beta": 65.66, "gamma": 61.38}, "sites": [["In", "2i", 0.1635, 0.1649, -0.0002], ["I", "2i", 0.0863, 0.4161, 0.2523], ["I", "2i", 0.4227, 0.7601, 0.2562], ["Br", "2i", 0.2142, 0.9304, 0.7728]], "relaxed_in": "r²SCAN+rVV10", "starting_structure": "a guess, made by putting other elements into another crystal's structure, and relaxing or resizing it with learned potentials"}, "ground_state": {"method": "r²SCAN+rVV10", "program": "dft", "energy_above_hull_meV_per_atom": 3, "magnetic_order": "none"}, "notes_on_the_results": {"notes": ["Without the coupling, neither edge is a threefold level that lies clear of the other bands, so no split-off energy is given."]}, "run_times": {"this_property": ["r²SCAN single point (8 atoms, 48 k-points): 10 s on 4 vCPUs (Intel Xeon).", "r²SCAN single point (8 atoms, 168 k-points): 16 s on 16 vCPUs (Intel Xeon).", "r²SCAN single point with band energies, 2 runs (8 atoms, 48 k-points): 6 s (bands at 83 k-points) and 13 s (bands at 126 k-points) on 16 vCPUs.", "r²SCAN single point with band energies (8 atoms, 48 k-points, bands at 30 k-points): 22 s on 4 vCPUs (Intel Xeon).", "r²SCAN+SOC single point with band energies (8 atoms, 48 k-points, with a search for the band edges over many further k-points): 20 s on 16 vCPUs (Intel Xeon).", "Together these used 17 vCPU-minutes."]}}